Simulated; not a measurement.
{"formula": "CuS2", "space_group": "Pa-3", "property": "band gap", "method": {"name": "HSE06, without phonons or spin–orbit coupling", "program": "dft", "known_error": "In our tests HSE06 closed several narrow gaps, of up to 0.3 eV, and an optical one of 0.75 eV. A zero can also be false where the real crystal has a lower symmetry."}, "notes": ["The calculation keeps the crystal's symmetry, so it could miss a gap that needs orbitals or charges to order, or atoms to pair.", "The remaining notes are on the crystal's structure and ground state.", "The measured crystal that matches it was made under high pressure, and may be only metastable at normal pressure."], "caution": "The crystal's structure or ground state is in some doubt; see the notes after the results.", "values": {"band_gap_eV": 0.0}, "measured": ["Measured: band gap 0 eV (a metal, no gap).", "Measured: band gap 0 eV (pyrite, a metal, no gap)."], "structure": {"cell": {"a": 5.757}, "sites": [["Cu", "4a", 0, 0, 0], ["S", "8c", 0.3985, 0.3985, 0.3985]], "relaxed_in": "r²SCAN+rVV10", "starting_structure": "a calculated one from the Materials Project"}, "ground_state": {"method": "r²SCAN+rVV10", "program": "dft", "energy_above_hull_meV_per_atom": 0, "band_gap_eV": 0.0, "magnetic_order": "none"}, "notes_on_the_results": {"notes": ["The remaining notes are on the crystal's structure and ground state.", "The crystal's relaxation began in space group Pbca with 12 atoms in the primitive cell, and ended within 0.03 Å of the higher symmetry of space group Pa-3.", "The crystal's strongest bonds, judged by their lengths, formed layers before its relaxation, and now form a three-dimensional network."]}, "run_times": {"this_property": ["HSE06 single point with band energies (12 atoms, 5×5×5 k-mesh, bands at 4 k-points): 32 s on 16 vCPUs (Intel Xeon).", "HSE06 single point (12 atoms, 5×5×5 k-mesh): 19 s on 16 vCPUs (Intel Xeon).", "Together these used 14 vCPU-minutes."]}}